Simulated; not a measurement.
{"formula": "ZnAlSbTe", "space_group": "R3m", "property": "doping limits", "method": {"name": "r²SCAN+rVV10 supercells of the charged native defects, at one k-point, corrected for their size, and set against HSE06's band edges", "program": "VASP 6.6.1, with our DFT code for the band edges and the permittivity, and pydefect 0.10.1 for the correction", "known_error": "Where two crystals' limits differed by 0.75 eV or more, the one with the lower value had reached the higher measured carrier density in 26 of 26 p-type pairs, mostly against three oxides, and 36 of 47 n-type ones, and in wide gaps the limits can be too hopeful by 0.7 eV or more."}, "notes": ["The limits are from vacancies of Zn, Al, Sb and Te; interstitial Zn, Al, Sb and Te; the antisites Te on Sb, Te on Zn, Te on Al, Sb on Zn, Sb on Al, Zn on Te, Zn on Sb, Al on Te, Al on Zn, Sb on Te, Zn on Al and Al on Sb. Net charges are in brackets, with any spin. With its electrons paired, each is taken at its usual charges, or, if it has none, at growing charges of both signs, up to one that is too great for it, and beyond 4 only as far as its ions' full charges lead. Unpaired electrons are tried where one of those states has a level for them. A listed state needn't be the defect's stable one anywhere in the gap, and at a high charge may include carriers that the host traps beside it. The supercell has 48 atoms, and its images lie 11.5 Å apart. There, at one mean-value k-point, away from Γ, VASP relaxed 123 defect structures with PBEsol, and then, with r²SCAN+rVV10, each defect's best at each charge that it held. A relaxation stops, often at its first step in the second functional, once it is predicted to gain under 4 meV more in the first or 8 meV in the second, and that gain is counted. One that runs out of steps may have up to 50 meV left. The size correction (after Kumagai and Oba) uses a static permittivity of 11.0 to 11.2 by axis.", "A limit is the Fermi level at which the first of these native defects costs nothing, and says nothing of whether a dopant dissolves or is shallow.", "The remaining notes are on the crystal's structure and ground state.", "The gap in r²SCAN+rVV10 is typically 20 to 30% too narrow, by our tests.", "With spin–orbit coupling a gap in r²SCAN+rVV10 is usually too narrow, so it needn't be nearer the real one than the gap without."], "caution": "Some of these results are doubtful; see the notes after them.", "structure": {"cell": {"a": 4.33, "c": 21.197}, "sites": [["Zn", "3a", 0, 0, 0], ["Al", "3a", 0, 0, 0.4969], ["Sb", "3a", 0, 0, 0.1229], ["Te", "3a", 0, 0, 0.6225]], "relaxed_in": "r²SCAN+rVV10", "starting_structure": "a calculated one from the Alexandria database"}, "values": {"host_band_gap_eV": 2.05, "p_type_limit_above_valence_band_eV": 0.03, "n_type_limit_below_conduction_band_eV": 0.78, "growth_for_these_limits": "the best for each doping"}, "ground_state": {"method": "r²SCAN+rVV10", "program": "our DFT code", "energy_above_hull_meV_per_atom": 9, "magnetic_order": "none"}, "notes_on_the_results": {"notes": ["Aligned by the mean electrostatic potential, HSE06's valence-band top lies 0.22 eV below r²SCAN+rVV10's, and its conduction-band bottom 0.21 eV above r²SCAN+rVV10's, whose gap is 1.62 eV with the supercell's settings. These values leave out spin–orbit coupling, which narrows the ground state's gap by 0.22 eV. The chemical potentials are bounded by the crystal's competing phases, calculated in our DFT code with r²SCAN+rVV10 at 0 K. Any lower form of its own formula is ignored. These energies put the crystal 9 meV per atom above its competing phases of other formulas, which is within the functional's error, so it is taken as level with them, which narrows the chemical potentials' range or fixes them.", "p-type limit: 0.03 eV, counted from the valence-band top into the gap. With the Fermi level there, Al on Zn (+) costs nothing. By HSE06's edges that is too near the edge to tell whether p-type doping is hindered. This is with chemical potentials, counted from the elements at 0 K, of −0.05 eV for Zn, −0.42 eV for Al, −0.06 eV for Sb and −1.02 eV for Te, in equilibrium with solid AlSb from the Materials Project, solid ZnTe from the Materials Project, solid ZnSb₂ (structure by analogy) and solid ZnSb from the Materials Project.", "In that growth, with the Fermi level at the valence-band top, the formation energies, in the order in which the donors would pin it, are −0.03 eV for Al on Zn (+), 0.00 eV for Te on Sb (+), 0.42 eV for Sb on Al (2+), 0.66 eV for interstitial Zn (2+), 1.63 eV for interstitial Al (3+), 1.56 eV for the Te vacancy (2+), 2.36 eV for Sb on Zn (3+), 2.48 eV for interstitial Sb (3+), 1.73 eV for interstitial Al (2+, spin 1/2), 1.81 eV for Zn on Te (2+), 0.91 eV for Sb on Al (+, spin 1/2), 1.82 eV for Sb on Zn (2+, spin 1/2), 2.76 eV for Te on Al (3+), 2.90 eV for the Sb vacancy (3+), 2.98 eV for Al on Te (3+), 3.10 eV for Zn on Sb (3+), 2.30 eV for Te on Al (2+, spin 1/2), 2.63 eV for Zn on Sb (2+, spin 1/2), 2.65 eV for interstitial Sb (2+, spin 1/2), 2.83 eV for Al on Te (2+, spin 1/2), 1.42 eV for interstitial Zn (+, spin 1/2), 3.13 eV for the Sb vacancy (2+, spin 1/2), 1.71 eV for Sb on Zn (+), 3.45 eV for Te on Zn (2+), 2.00 eV for interstitial Al (+), 2.16 eV for Zn on Te (+, spin 1/2), 2.20 eV for the Te vacancy (+, spin 1/2), 2.41 eV for Te on Al (+), 2.58 eV for Zn on Sb (+), 2.67 eV for interstitial Sb (+), 2.76 eV for Al on Te (+), 3.12 eV for the Sb vacancy (+) and 3.36 eV for Te on Zn (+, spin 1/2). Where a defect costs more at a greater charge, by these energies it never takes that charge with the Fermi level in the gap. Al on Zn (+) has 1 Sb at 2.66 Å and 3 Te at 2.68 Å, where Zn had 1 Sb at 2.60 Å and 3 Te at 2.67 Å.", "n-type limit: 0.78 eV, counted from the conduction-band bottom into the gap. With the Fermi level there, Sb on Te (−) costs nothing. This is with chemical potentials, counted from the elements at 0 K, of −0.14 eV for Zn, 0.00 eV for Al, −0.48 eV for Sb and −0.93 eV for Te, in equilibrium with elemental Al, solid AlSb from the Materials Project, solid ZnTe from the Materials Project and solid ZnAl₂Te₄ from the Materials Project.", "In that growth, with the Fermi level at the conduction-band bottom, the formation energies, in the order in which the acceptors would pin it, are −0.78 eV for Sb on Te (−), −0.70 eV for Zn on Al (−), −1.19 eV for the Zn vacancy (2−), −0.51 eV for the Al vacancy (3−), 0.13 eV for Al on Sb (2−), 0.24 eV for the Al vacancy (2−, spin 1/2), 0.64 eV for Al on Te (3−), 0.65 eV for Zn on Sb (3−), 0.94 eV for the Sb vacancy (4−, spin 1/2), 0.82 eV for the Sb vacancy (3−), 0.99 eV for the Te vacancy (3−, spin 1/2), 1.69 eV for Zn on Te (4−), 0.87 eV for Al on Te (2−, spin 1/2), 1.31 eV for Zn on Te (3−, spin 1/2), 0.90 eV for the Te vacancy (2−), 0.95 eV for Zn on Sb (2−, spin 1/2), 1.01 eV for Zn on Te (2−), 1.26 eV for the Sb vacancy (2−, spin 1/2), 1.12 eV for Al on Sb (−, spin 1/2), 3.96 eV for interstitial Sb (3−), 1.61 eV for Al on Te (−, spin 1), 3.22 eV for interstitial Te (2−), 1.66 eV for Zn on Sb (−), 3.63 eV for interstitial Sb (2−, spin 1/2), 1.88 eV for the Sb vacancy (−), 1.97 eV for the Te vacancy (−, spin 1/2), 2.05 eV for Zn on Te (−, spin 1/2), 2.74 eV for interstitial Sb (−) and 3.70 eV for interstitial Te (−, spin 1/2). Where a defect costs more at a greater charge, by these energies it never takes that charge with the Fermi level in the gap. For interstitial Sb (4−) there is only a rough estimate from PBEsol, by which it would pin the Fermi level later. Sb on Te (−) has 3 Zn at 2.57 Å and 1 Al at 2.61 Å, where Te had 1 Al at 2.66 Å and 3 Zn at 2.67 Å.", "Te on Zn (4+), Te on Zn (3+), Zn on Te (4+), Zn on Te (3+), Zn on Sb (5+), Zn on Sb (4+), Al on Te (5+) and Al on Te (4+) are left out, since each doesn't hold that charge here, and takes electrons from the valence band or from distant atoms. Whether a defect holds a charge was tested only in PBEsol or r²SCAN, so a state that is left out might be held with the Fermi level between r²SCAN's band edge and HSE06's. The p-type limit lies beyond r²SCAN's own band edge, so such a state could pin the Fermi level sooner."]}, "run_times": {"this_property": ["Our DFT code, r²SCAN single point, 2 runs (4 atoms): 4 s (108 k-points) and 7 s (392 k-points) on 4 vCPUs (Intel Xeon 6975P-C).", "Our DFT code, r²SCAN single point with band energies, 3 runs (4 atoms): from 6 s (196 k-points, bands at 4 k-points) to 7 s (108 k-points, bands at 9 k-points) on 4 vCPUs, summing to 20 s.", "Our DFT code, HSE06 single point (4 atoms, 108 k-points): 27 s on 16 vCPUs (AMD EPYC).", "Our DFT code, r²SCAN DFPT Γ-point phonons, permittivity and Born charges with their ground state (4 atoms, 196 k-points, further k-points of its own for the field's response): 30 s on 16 vCPUs (AMD EPYC).", "pydefect, finite-size charge corrections, 187 runs: 1 to 4 s each on 4 vCPUs, summing to 6.7 min.", "Its runs, timed or not, include those on the perfect crystal, and any on an element, but not those behind its hull of competing phases."]}}